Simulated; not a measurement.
{"defect": "interstitial O", "place": "5.5 Å into the amorphous SiO₂ from interface 2, the C face, (000-1), of 4H-SiC under nitrided SiO₂", "stack": "nitrided SiO₂ on the polar faces of 4H-SiC", "series": ["interstitial O in a stack of nitrided SiO₂ on the polar faces of 4H-SiC, by its depth at interface 2, the C face, (000-1), of 4H-SiC under nitrided SiO₂"], "model": "The clean cell has 283 atoms and is 11.1 × 11.1 Å in the plane. It repeats 15 Å of 4H-SiC and 12 Å of amorphous SiO₂, with no vacuum. In the plane the 4H-SiC has r²SCAN's lattice constant (a = 3.078 Å). The film is one small, fully bonded network of about 2.3 g/cm³, which stands in for the glass. It has five N atoms near interface 1, but its band edges and permittivity are taken as the pure oxide's. Interface 1 has six Si–O and five Si–N bonds to the film, with one C adatom on three Si. Interface 2 has three C–Si and three C–O bonds to the film, with eight threefold N atoms in place of C. The cell is one of 48 networks that were annealed by switching bonds under a model of springs, with three H atoms on chosen sorts of site. The learned potential PET-MAD relaxed the lowest, and r²SCAN chose among eight for a low energy, a clean gap, a small field in the channel and a usual density. The cell was aged until 47 anneals and pushes with PET-MAD proposed nothing that r²SCAN put 0.01 eV lower. r²SCAN then relaxed its atoms and its period. A real interface has many local structures, and this is only one.", "method": "Plane-wave PAW DFT in our DFT code, with waves that fade out about a cutoff of 510 eV and end at 561, the one k-point (¼, ¼, ¼) and 0.01 eV of Gaussian smearing. The meta-GGA r²SCAN and the screened hybrid HSE06 each relaxed all the atoms, at a fixed lattice. The learned potential PET-MAD, which knows no charge, relaxed 96 starts near this site and proposed 24 forms. Rough neutral single points, and then the relaxed states' orbitals, suggested which charges could be stable with the Fermi level between about -1.6 and 4.7 eV on HSE06's scale below. No charge past ±4 was tried, nor past ±2 in a cell that differs from the clean one only by an O atom or an added H. r²SCAN relaxed the likeliest forms, and some that were built by rule, with the charge +2, +1, 0, −1 or −2. In each charge that it held, it also relaxed any new form among the lowest two that another learned potential found from those forms and 32 or more distortions. That search had two rounds, whose starts and forms are counted together, repeats included. The second had more and other distortions, and handed up to twice as many forms to r²SCAN. HSE06 relaxed the lowest of them and further starts, with the charge +1, 0, −1 or −2. Each charge's lowest state was then solved again, in every functional, with a free spin and a search for lower electronic states. A charge counts only if it stays at the defect. Its periodic images are removed by this study's own solution of Komsa and Pasquarello's model, with a Gaussian charge and a fitted dipole between layers of calculated permittivity, lined up at the far atoms. As a check, HSE06 relaxed each state again in a cell of twice the area, without that search. A layer's band edges are calculated apart, in the same functional on a k-mesh, and lined up by the potential at its inner atoms. They are the bulk material's, and lack a thin layer's confinement, though a monolayer's are those of the lone sheet. A crystal's have r²SCAN's shift from spin–orbit coupling, which nothing else has, and a glass's lie in the tails of its bands. No energy has vibrations or temperature.", "known_errors": "Against 10 measured levels of dangling bonds at Si and SiC under SiO₂, HSE06 was 0.58 eV off on average (28% of the gap). That failed our check, as it did no better between like cases than predicting no change. On Si its +1/0 levels were on average 0.31 eV too low (28%), and its 0/−1 levels 0.13 eV too high (12%). On SiC those of a C adatom over a second-layer C, which may not be the measured centre, were 2.01 eV too high (62%). On the hollow site, which was tried afterwards, its +1/0 level was 0.43 eV too low (13%), and its 0/−1 level 0.92 eV too high (28%). Against 46 measured levels of main-group defects in bulk crystals, placed in the middle of such stacks' channels, HSE06 gave a value for 43, and was 0.13 eV off on average (7% of the gap). That missed our marks, but beat predicting no change between like cases. Against 24 measured levels of transition metals placed likewise, HSE06 was 0.18 eV off on average (13% of the gap). That passed our check. Against 9 measured levels in insulators, which are less surely assigned, HSE06 gave a value for 7, and was 0.54 eV off on average (8% of the insulator's calculated gap), mostly too low. That missed our marks, but beat predicting no change between like cases. Against 36 measured valence offsets at insulators, HSE06 was 0.73 eV off on average (36% of their size), mostly too low. That missed our marks, but beat predicting no change between like cases. HSE06's isotropic hyperfine couplings were a median of 22% from 9 measured ones. That missed our marks, but beat predicting no change between like cases. A 4×4 k-mesh moved r²SCAN's formation energies of seven defects by up to 0.03 eV (about 1%) in a stack on Si that is 12 Å wide, and a Si vacancy's by 0.18 eV (about 5%) in one of 11 Å. The search for forms had one round unless the method says two, and it can miss a lower one, above all in a glass. After one round, a harder search put some charge over 0.1 eV lower in r²SCAN in 18 of 70 random defects, by 0.55 eV on average (19% of those formation energies) and up to 1.3. After two, a third round did so in 8 of 50 others, by 0.47 eV on average (23% of those formation energies) and up to 1.0. A state with fewer than two unpaired electrons had our DFT code's light search for lower electronic states, and its standard one lowered none of 180 such states. In 139 defects, VASP's r²SCAN levels on the same structures differed by 0.02 eV on average (0.8% of the first layer's HSE06 gap).", "notes": ["In HSE06's charge 0 the added atom has pushed one of the stack's own over 2 Å away. The place given is the added atom's, and the trap may lie several Å from it.", "The defect may have further levels in its own layer's wider gap, since a charge whose orbital lies in the bands of 4H-SiC can't be kept on it here.", "In charge −1 it lies 5.6 Å into the amorphous SiO₂ from interface 1, the Si face, (0001), of 4H-SiC under nitrided SiO₂.", "In charge −2 it lies 5.4 Å into the amorphous SiO₂ from interface 1, the Si face, (0001), of 4H-SiC under nitrided SiO₂."], "conventions": "Edges, levels and orbitals count from each functional's own valence edge of 4H-SiC, where that layer comes nearest to the defect. A formation energy has the Fermi level there, and exchanges atoms with O₂ molecules. Atoms keep their numbers in the clean stack. The near atoms' places count from the defect's centre, with z across the layers. Each is at its periodic image nearest that, so a bond may cross the cell's edge. An IAO charge is an atom's charge in our DFT code's intrinsic atomic orbitals. A distortion includes any shift of whole layers against each other, which so small a cell can exaggerate.", "band_edges_eV": {"HSE06": {"4H-SiC": {"valence": 0.0, "conduction": 3.13}, "amorphous SiO₂": {"valence": -2.32, "conduction": 5.15}}, "HISS": {"4H-SiC": {"valence": 0.0, "conduction": 3.67}, "amorphous SiO₂": {"valence": -2.69, "conduction": 5.86}}, "TASK": {"4H-SiC": {"valence": 0.0, "conduction": 2.96}, "amorphous SiO₂": {"valence": -2.13, "conduction": 6.37}}, "r²SCAN": {"4H-SiC": {"valence": 0.0, "conduction": 2.6}, "amorphous SiO₂": {"valence": -1.89, "conduction": 4.47}}, "G₀W₀ from HSE06, in the bulk crystal, on HSE06's scale, with no like correction to the defect's levels": {"known_error": "G₀W₀'s edges aren't shown to be better than the hybrids'. It has no vertex terms or vibrations, its gap of Si is 1.41 eV, or 26% over the 1.12 measured at room temperature, and a start from r²SCAN made seven crystals' gaps 6 to 15% narrower.", "4H-SiC": {"valence": -0.68, "conduction": 3.01}}}, "lowest held charges as the Fermi level rises through the gap of 4H-SiC": {"HSE06": ["0", "−2"], "HISS": ["0", "−1", "−2"], "TASK": ["0", "−2"], "r²SCAN": ["0", "−2"]}, "charge_transition_levels": [{"charges": "0/−1", "eV": {"HSE06": 2.01, "HISS": 2.14, "TASK": 1.4, "r²SCAN": 1.47}, "against 4H-SiC": {"in the gap": ["HSE06", "HISS", "TASK", "r²SCAN"]}, "in_HSE06": {"both_charges_can_be_the_lowest": false, "mass_weighted_distortion_angstrom_root_u": 14.0, "note": "The two charges differ in their bonds, so the distortion and any relaxation energy include that rebonding, which may have a barrier.", "from the edges of 4H-SiC, eV": {"over_valence": 2.01, "under_conduction": 1.13}, "from the edges of amorphous SiO₂, eV": {"over_valence": 4.33, "under_conduction": 3.15}, "eV in a cell of twice the area": 2.06}}, {"charges": "0/−2", "eV": {"HSE06": 1.94, "HISS": 2.23, "TASK": 1.28, "r²SCAN": 1.39}, "against 4H-SiC": {"in the gap": ["HSE06", "HISS", "TASK", "r²SCAN"]}, "in_HSE06": {"both_charges_can_be_the_lowest": true, "mass_weighted_distortion_angstrom_root_u": 17.5, "note": "The two charges differ in their bonds, so the distortion and any relaxation energy include that rebonding, which may have a barrier.", "from the edges of 4H-SiC, eV": {"over_valence": 1.94, "under_conduction": 1.2}, "from the edges of amorphous SiO₂, eV": {"over_valence": 4.26, "under_conduction": 3.22}, "eV in a cell of twice the area": 1.94}}, {"charges": "−1/−2", "eV": {"HSE06": 1.86, "HISS": 2.32, "TASK": 1.16, "r²SCAN": 1.31}, "against 4H-SiC": {"in the gap": ["HSE06", "HISS", "TASK", "r²SCAN"]}, "in_HSE06": {"both_charges_can_be_the_lowest": false, "mass_weighted_distortion_angstrom_root_u": 8.9, "note": "The two charges differ in their bonds, so the distortion and any relaxation energy include that rebonding, which may have a barrier.", "from the edges of 4H-SiC, eV": {"over_valence": 1.86, "under_conduction": 1.27}, "from the edges of amorphous SiO₂, eV": {"over_valence": 4.18, "under_conduction": 3.29}, "eV in a cell of twice the area": 1.82}}], "U = E(q+1) + E(q−1) − 2E(q), in eV, by q": {"−1": {"HSE06": -0.14, "HISS": 0.18, "TASK": -0.24, "r²SCAN": -0.15}}, "charge_states": [{"charge": "0", "formation_energy_eV": {"HSE06": 1.28, "HISS": 1.25, "r²SCAN": 1.22}, "in_HSE06": {"net_spin_moment_mu_B": 0, "atoms": [{"atom": "O284", "bonds_angstrom": {"Si197": 1.611, "Si218": 1.62}, "bond_angles_degrees": [144.0], "iao_charge": -0.91}, {"atom": "Si197", "bonds_angstrom": {"O224": 1.606, "O281": 1.608, "O284": 1.611, "O277": 1.614}, "bond_angles_degrees": [106.8, 107.3, 107.9, 108.2, 108.8, 117.5], "iao_charge": 1.85, "iao_charge_in_the_clean_stack": 1.85}, {"atom": "O235", "bonds_angstrom": {"O246": 1.444, "Si218": 1.669}, "bond_angles_degrees": [95.8], "iao_charge": -0.48, "iao_charge_in_the_clean_stack": -0.91}, {"atom": "Si218", "bonds_angstrom": {"O231": 1.612, "O284": 1.62, "O234": 1.652, "O235": 1.669}, "bond_angles_degrees": [104.6, 107.5, 107.7, 111.0, 111.9, 113.7], "iao_charge": 1.85, "iao_charge_in_the_clean_stack": 1.84}, {"atom": "O246", "bonds_angstrom": {"O235": 1.444, "Si215": 1.643}, "bond_angles_degrees": [115.0], "iao_charge": -0.5, "iao_charge_in_the_clean_stack": -0.91}], "new_bonds_angstrom": {"Si197–O284": 1.61, "Si218–O284": 1.62, "O235–O246": 1.44}, "broken_bonds_angstrom": {"Si197–O235": 3.63, "Si218–O246": 2.31}, "largest_move_of_a_host_atom_angstrom": {"within 5 Å": 2.59, "beyond": 0.33}, "included_correction_for_periodic_images_eV": 0.0, "near_atoms_angstrom": {"O284": [0.0, 0.0, 0.0], "Si197": [-0.01, 0.03, 1.61], "Si218": [-0.33, 0.87, -1.33], "O235": [-1.95, 1.21, -1.22], "O224": [0.48, -1.4, 2.14], "O231": [0.47, 2.26, -1.22], "O281": [1.05, 1.13, 2.11], "O234": [0.04, 0.08, -2.74], "O277": [-1.4, 0.36, 2.34], "O246": [-2.4, -0.15, -1.36], "Si198": [1.83, -2.11, 2.65], "Si215": [-3.81, -0.5, -0.58], "O228": [2.6, -2.67, 1.36], "O244": [-3.9, 0.21, 0.84], "Si190": [1.4, 3.29, -2.04], "O240": [-3.62, -2.1, -0.48], "Si219": [1.69, 1.74, 3.45]}}, "change of HSE06's formation energy in a cell of twice the area, eV": -0.01, "higher_forms_without_the_electronic_search": {"r²SCAN": [{"eV_higher": 0.23, "net_spin_moment_mu_B": 0, "new_bonds_angstrom": {"Si197–O284": 1.62, "Si218–O284": 1.62, "O231–O235": 1.46}, "broken_bonds_angstrom": {"Si197–O235": 3.45, "Si218–O231": 2.54}}, {"eV_higher": 0.35, "net_spin_moment_mu_B": 0, "new_bonds_angstrom": {"Si212–O284": 1.66, "O240–O284": 1.48}, "broken_bonds_angstrom": {"Si212–O240": 2.39}}, {"eV_higher": 0.83, "net_spin_moment_mu_B": 0, "new_bonds_angstrom": {"Si197–O284": 1.63, "O235–O284": 1.48}, "broken_bonds_angstrom": {"Si197–O235": 2.63}}, {"eV_higher": 1.18, "net_spin_moment_mu_B": 0, "new_bonds_angstrom": {"Si197–O284": 1.63, "O235–O284": 1.45}, "broken_bonds_angstrom": {"Si197–O235": 2.64}}]}}, {"charge": "−1", "formation_energy_eV": {"HSE06": 3.29, "HISS": 3.39, "r²SCAN": 2.69}, "in_HSE06": {"net_spin_moment_mu_B": 1, "atoms": [{"atom": "O284", "bonds_angstrom": {"Si218": 1.67}, "iao_charge": -0.56}], "new_bonds_angstrom": {"Si218–O284": 1.67}, "largest_move_of_a_host_atom_angstrom": {"within 5 Å": 0.7, "beyond": 0.19}, "hirshfeld_spins": {"O284": 0.85}, "hyperfine_couplings_MHz": [{"atom": "O284", "isotope": "O-17", "isotropic": -44.5, "principal_values": [-323.5, 93.6, 96.3]}, {"atom": "O234", "isotope": "O-17", "isotropic": -50.8, "principal_values": [-62.8, -45.0, -44.7]}, {"atom": "Si218", "isotope": "Si-29", "isotropic": 43.4, "principal_values": [41.6, 43.7, 44.8]}, {"atom": "O235", "isotope": "O-17", "isotropic": -14.9, "principal_values": [-42.7, -1.0, -0.9]}], "localised_orbitals": [{"eV": -1.01, "spin": "up", "filling": 1.0, "share_on_the_near_atoms": 0.71, "largest_shares": {"O284": 0.28, "O234": 0.17, "O235": 0.09, "O231": 0.07}}, {"eV": -0.4, "spin": "down", "filling": 1.0, "share_on_the_near_atoms": 0.49, "largest_shares": {"O284": 0.38}}, {"eV": 4.04, "spin": "down", "filling": 0.0, "share_on_the_near_atoms": 0.98, "largest_shares": {"O284": 0.81}}], "included_correction_for_periodic_images_eV": 0.17, "near_atoms_angstrom": {"O235": [-0.53, 0.35, 0.31], "Si218": [-0.36, 0.22, -1.38], "O284": [0.64, -1.07, -1.05], "Si197": [0.04, 0.11, 1.73], "O231": [0.31, 1.79, -1.45], "O224": [0.68, -1.34, 2.01], "O246": [-2.09, 0.07, -1.48], "O281": [1.18, 1.19, 2.15], "O277": [-1.18, 0.31, 2.74], "O234": [-0.06, -0.2, -3.05], "Si215": [-3.41, -0.4, -0.7], "O244": [-3.68, 0.24, 0.78], "Si190": [1.23, 2.93, -2.06], "Si198": [1.96, -2.07, 2.61], "O240": [-3.39, -2.03, -0.52], "O228": [2.8, -2.73, 1.42], "Si219": [1.8, 1.79, 3.48]}}, "change of HSE06's formation energy in a cell of twice the area, eV": 0.04, "higher_forms_without_the_electronic_search": {"HSE06": [{"eV_higher": 0.28, "net_spin_moment_mu_B": 1, "new_bonds_angstrom": {"Si197–O284": 1.67, "Si218–O284": 1.65}}], "r²SCAN": [{"eV_higher": 0.18, "net_spin_moment_mu_B": 1, "new_bonds_angstrom": {"Si197–O284": 1.68, "Si218–O284": 1.66}}, {"eV_higher": 0.27, "net_spin_moment_mu_B": 1, "new_bonds_angstrom": {"Si197–O284": 1.79, "Si218–O284": 1.68}}, {"eV_higher": 0.53, "net_spin_moment_mu_B": 1, "new_bonds_angstrom": {"Si218–O284": 1.57}, "broken_bonds_angstrom": {"Si218–O246": 3.21}}]}}, {"charge": "−2", "formation_energy_eV": {"HSE06": 5.15, "HISS": 5.71, "r²SCAN": 4.0}, "in_HSE06": {"net_spin_moment_mu_B": 0, "atoms": [{"atom": "O284", "bonds_angstrom": {"Si207": 1.614, "Si218": 1.728}, "bond_angles_degrees": [149.8], "iao_charge": -0.93}, {"atom": "Si207", "bonds_angstrom": {"O284": 1.614, "O264": 1.638, "O239": 1.64, "O254": 1.645}, "bond_angles_degrees": [103.3, 107.5, 110.8, 111.0, 111.8, 112.2], "iao_charge": 1.84, "iao_charge_in_the_clean_stack": 1.84}, {"atom": "O225", "bonds_angstrom": {"Si220": 1.533}, "iao_charge": -1.01, "iao_charge_in_the_clean_stack": -0.91}], "new_bonds_angstrom": {"Si207–O284": 1.61, "Si218–O284": 1.73}, "broken_bonds_angstrom": {"Si207–O225": 3.15}, "largest_move_of_a_host_atom_angstrom": {"within 5 Å": 1.27, "beyond": 0.3}, "localised_orbitals": [{"eV": -0.38, "spin": "both", "filling": 1.0, "share_on_the_near_atoms": 0.55, "largest_shares": {"O284": 0.22, "O235": 0.13, "O246": 0.07, "O234": 0.07}}], "included_correction_for_periodic_images_eV": 0.49, "near_atoms_angstrom": {"O235": [-0.25, 0.09, 0.24], "Si218": [-0.16, 0.04, -1.43], "Si197": [0.08, 0.07, 1.75], "O284": [1.0, -1.24, -1.32], "O231": [0.44, 1.67, -1.47], "O246": [-1.94, -0.1, -1.41], "O224": [0.64, -1.35, 2.27], "O281": [1.18, 1.18, 2.16], "O277": [-1.25, 0.39, 2.6], "O234": [-0.09, -0.24, -3.13], "Si215": [-3.33, -0.48, -0.69], "Si207": [1.97, -2.31, -2.04], "O244": [-3.67, 0.23, 0.77], "Si190": [1.24, 2.94, -2.04], "Si198": [1.98, -2.06, 2.78], "O240": [-3.37, -2.09, -0.46], "O228": [2.82, -2.67, 1.59], "O239": [3.19, -2.64, -1.0], "Si219": [1.8, 1.8, 3.48], "O264": [1.24, -3.76, -2.24], "O254": [2.53, -1.72, -3.47], "O225": [3.85, -4.44, -3.41], "Si220": [3.78, -4.36, -4.94]}}, "change of HSE06's formation energy in a cell of twice the area, eV": 0.0, "higher_forms_without_the_electronic_search": {"r²SCAN": [{"eV_higher": 0.25, "net_spin_moment_mu_B": 0, "new_bonds_angstrom": {"Si207–O284": 1.65, "Si218–O284": 1.63}, "broken_bonds_angstrom": {"Si207–O225": 2.91, "Si218–O246": 3.16}}, {"eV_higher": 0.37, "net_spin_moment_mu_B": 0, "new_bonds_angstrom": {"Si197–O284": 1.68, "Si215–O284": 1.69}}, {"eV_higher": 0.44, "net_spin_moment_mu_B": 0, "new_bonds_angstrom": {"Si197–O284": 1.73, "Si218–O284": 1.66}}, {"eV_higher": 1.03, "net_spin_moment_mu_B": 0, "new_bonds_angstrom": {"Si218–O284": 1.54}, "broken_bonds_angstrom": {"Si218–O246": 3.37}}]}}], "to_add_to_HSE06's_formation_energies_eV": {"with O from amorphous SiO₂ that is in equilibrium with the element Si": 4.29}, "charges_tried_and_not_held": {"HSE06": {"+1": "a hole lay in the stack's own filled states, wholly or in part"}, "r²SCAN": {"+2": "a hole lay in the stack's own filled states, wholly or in part", "+1": "a hole lay in the stack's own filled states, wholly or in part"}}, "agreement_of_the_functionals": {"formation_energies_of_one_sign": "3 of 3"}, "run_times": ["r²SCAN relaxation in our DFT code (283 atoms): 42 s on 16 vCPUs (AMD EPYC).", "search of the defect's forms with the learned potential PET-MAD, 2 runs (284 atoms): 750 to 1,156 s each on 16 vCPUs (AMD EPYC).", "r²SCAN single point with a search for lower states in our DFT code (283 atoms): 96 s on 16 vCPUs (AMD EPYC).", "r²SCAN rough single points on the proposed forms in our DFT code, 7 runs (284 atoms): 39 to 130 s each on 16 vCPUs (AMD EPYC 9755).", "r²SCAN relaxation in our DFT code, 25 runs (283 to 284 atoms): 11 to 27 s each on one H100.", "relaxations with a learned potential, and not DFT, 6 runs (284 atoms): 8 to 26 s each on one shared H100.", "r²SCAN single point with a search for lower states in our DFT code, 4 runs (284 atoms): 12 to 18 s each on one H100.", "HSE06 relaxation in our DFT code (283 atoms): 272 s on 16 vCPUs (AMD EPYC).", "HSE06 single point with a search for lower states in our DFT code, 4 runs (283 to 284 atoms): 31 to 41 s each on one H100.", "HSE06 relaxation in our DFT code, 8 runs (284 to 567 atoms): 18 to 75 s each on one H100.", "HISS single point with a search for lower states in our DFT code, 3 runs (284 atoms): 52 to 58 s each on one H100.", "HISS single point with a search for lower states in our DFT code (283 atoms): 56 s on one H200.", "TASK single point with a search for lower states in our DFT code, 3 runs (284 atoms): 12 to 14 s each on one H100.", "TASK single point with a search for lower states in our DFT code (283 atoms): 86 s on 16 vCPUs (AMD EPYC).", "HSE06 relaxation in our DFT code (566 atoms): 36 s on one H200."]}